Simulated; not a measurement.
{"formula": "Y3SnN2", "space_group": "P6_3/mmc", "property": "relaxed structure and formation energy", "method": {"name": "r²SCAN", "program": "dft", "known_error": "On compounds other than oxides and halides in our tests, it missed measured formation enthalpies by 0.06 eV per atom and volumes by 1.6% on average. Its competing phases and elements may have used any of our builds. Put on one zero, their energies agreed within 0.13 meV per atom in nine of ten, but about one magnetic run in fifty ended in another state."}, "notes": ["A learned potential took the relaxation's first steps, and DFT finished it. No distortion of lower symmetry was looked for, except any that an order of spins or orbitals brings, so the crystal may be unstable against one.", "The values with spin–orbit coupling rest on a further run, with no atom moved. All the others leave it out.", "The hull is built from a list of measured and predicted phases of these elements, in the same method. Most of those were relaxed by a learned potential and then loosely by DFT, which in a few left the potential's cell as it was.", "In our tests the cohesive energies of 22 transition metals missed by 0.4 eV per atom on average, and a compound carries its elements' errors in proportion.", "The states at the Fermi level are averaged over about 0.1 eV.", "A label such as Y1 counts that element's sites, in the structure's order.", "The formation energy is relative to hcp Y (ferromagnetic in r²SCAN, unlike the real metal; the moments lower that metal by about 40 meV per Y atom), grey Sn and N₂ molecules.", "Our list of phases has no other structure of this formula, so none was compared."], "structure": {"cell": {"a": 3.516, "c": 20.919}, "sites": [["Y", "2a", 0, 0, 0], ["Y", "4f", "1/3", "2/3", 0.1291], ["Sn", "2b", 0, 0, 0.25], ["N", "4f", "1/3", "2/3", 0.5695]], "relaxed_in": "r²SCAN", "before_relaxation": {"source": "a calculated one from the Open Quantum Materials Database", "space_group": "P6_3/mmc", "cell": {"a": 3.508, "c": 21.014}, "sites": [["Y", "2a", 0, 0, 0], ["Y", "4f", "1/3", "2/3", 0.1288], ["Sn", "2b", 0, 0, 0.25], ["N", "4f", "1/3", "2/3", 0.5697]]}}, "values": {"formation_energy_eV_per_atom": -1.539, "energy_above_hull_meV_per_atom": 51, "cohesive_energy_eV_per_atom": 5.74, "band_gap_eV": 0.0, "states_at_fermi_level_per_eV_per_atom": 0.2, "unenhanced_sommerfeld_coefficient_mJ_per_K2_per_mol_of_atoms": 0.46, "density_g_per_cm3": 6.13, "volume_Å3_per_atom": 18.66, "magnetic_order": "none", "formation_energy_with_spin_orbit_eV_per_atom": -1.54, "band_gap_with_spin_orbit_eV": 0.0, "states_at_fermi_level_with_spin_orbit_per_eV_per_atom": 0.2, "dimensions_of_bonding": 3, "is_polar": false, "nearest_neighbours_Å": {"Y–N": 2.38, "Y–Sn": 3.24}, "neighbours": {"Y1": "6 N at 2.50 Å and 12 Y (6 at 3.38 and 6 at 3.52 Å) [YN₆ octahedron]", "Y2": "3 N at 2.38 Å, 3 Sn at 3.24 Å and 9 Y (3 at 3.38 and 6 at 3.52 Å)", "Sn": "6 Y at 3.24 Å and 6 Sn at 3.52 Å [anticuboctahedron]", "N": "6 Y (3 at 2.38 and 3 at 2.50 Å) [NY₆ octahedron, angles 88 to 95°]"}, "lowest_mixture_of_other_formulas": [{"formula": "YN", "space_group": "Fm-3m", "share_of_atoms": 0.667, "formation_energy_eV_per_atom": -1.959, "structure_is_from": "the Materials Project"}, {"formula": "YSn", "space_group": "Cmcm", "share_of_atoms": 0.333, "formation_energy_eV_per_atom": -0.853, "structure_is_by_analogy": true}], "energy_above_that_mixture_meV_per_atom": 51}, "notes_on_the_results": {"notes": ["Through its 6 N, Y1 shares edges with 12 Y, and corners with 6 Y (Y–N–Y 176°). Through its 3 N, Y2 shares edges with 3 Y, and corners with 9 Y (Y–N–Y 95 to 176°). That count leaves out Sn.", "No lower state came from starting with parallel spins."]}, "run_times": {"relaxation_and_ground_state": ["The learned potential PET-MAD, first guess at the structure, which DFT may not use (12 atoms): 11 s on 4 vCPUs (AMD EPYC).", "r²SCAN single point, 5 runs (12 atoms): from 9 s (200 k-points, light settings) to 17 s (200 k-points, spin-polarised, light settings) on 4 vCPUs (AMD EPYC), summing to 77 s.", "r²SCAN relaxation, 2 runs (12 atoms, 4 steps): 8 s (242 k-points) and 10 s (588 k-points) on 16 vCPUs (AMD EPYC).", "r²SCAN single point with band energies (12 atoms, 242 k-points, bands at 135 k-points): 11 s on 16 vCPUs (AMD EPYC).", "r²SCAN single point with density of states (12 atoms, 128 k-points, 1,024-point k-mesh for the density of states): 23 s on 4 vCPUs (AMD EPYC).", "r²SCAN+SOC single point with density of states (12 atoms, 128 k-points, 1,024-point k-mesh for the density of states): 21 s on 16 vCPUs (AMD EPYC).", "Together these used 21 vCPU-minutes."]}}